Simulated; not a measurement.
{"material": "amorphous SiO₂/largely crystalline HfO₂ with an oxide layer of 50% Eu and 50% La", "family": "dipole layers between amorphous silica and largely crystalline hafnia", "design": {"dopant": "La", "codopant": "Eu", "share": 50}, "added_cations_1e14_per_cm2": {"Eu": 3.63, "La": 3.63}, "method": "Learned potentials made this structure. NEP89 quenched the two films, and PET-MAD relaxed them, and then, with every mass set to 25 u, melted the middle of the stack at 5000 K, held it at 3200 K for 4.5 ps, cooled it to 1400 K in 9 ps and then to 100 K, and relaxed it. r²SCAN in VASP at 420 eV (PAW, Γ point, dipole correction) then relaxed it for up to 12 steps, towards 0.12 eV/Å. Atoms tagged 0 stayed where the potentials put them, and those tagged 2 moved as one body. A threshold shift is the vacuum step of a blank, which is the same stack with a layer of HfO₂, less this stack's. The learned potential is poor for open 4f shells, so it melted Y in place of Eu, and only the DFT relaxation tells the two apart. There Eu is trivalent, with its 4f electrons held in the core, so their levels are left out of the gap. Our DFT code has no PAW file of Eu, Gd or Yb with 4f in the core, so VASP calculated these cells. The undoped ones are our DFT code's.", "check_against_measurements": "This method missed its check: for six elements, differences between mean shifts were 0.32 V off, where 0.25 was allowed and predicting no change gives 0.44. That supports a large change's direction, and not its size. The other quantities are unchecked. No measured shift was compared for Eu.", "limits": "There is no silicon channel, gate metal or fixed charge, and the layer was put at the interface by hand. The potentials have no explicit long-range electrostatics. PET-MAD's energies favour large dipoles more than r²SCAN's do, so it probably exaggerates differences between layers. The slab's free faces can set its gap. The melt's height is fixed by an assumed volume for each oxide, which the added thickness mostly repeats.", "note": "This is one small glass. Its step scatters from glass to glass by 0.6 to 1.2 V, depending on the layer, so only the mean of many is a prediction. A state's shares are of its weight inside VASP's PAW spheres, and another division would give other shares.", "zero_of_the_shifts": "The blank only adds HfO₂ to HfO₂, which should shift nothing, yet its vacuum step lies 0.26 ± 0.05 V from that of the stack with no layer, for an unknown cause. So the zero of these shifts is unsure by about that much, and those from the blank were mostly more negative than the measured ones.", "threshold_shift_of_all_cells_V": {"mean": -0.536, "standard_error": 0.068, "cells": 127, "mean_from_the_stack_with_no_layer": -0.275}, "r2SCAN": {"vacuum_step_hafnia_less_silica_eV": -1.089, "slab_gap_eV": 4.186, "highest_filled_state_shares": {"O": 0.9, "Si": 0.0, "Hf": 0.03, "La": 0.02, "Eu": 0.04}, "lowest_empty_state_shares": {"O": 0.15, "Si": 0.0, "Hf": 0.85, "La": 0.0, "Eu": 0.0}, "threshold_shift_V": -0.47, "largest_force_left_eV_per_angstrom": 0.231, "dopants": {"Eu": {"effective_coordination_number": 4.61, "oxygen_bond_angstrom": 2.268, "share_of_its_oxygens_on_Si": 0.61, "share_of_its_oxygens_on_Hf": 0.44}, "La": {"effective_coordination_number": 5.47, "oxygen_bond_angstrom": 2.447, "share_of_its_oxygens_on_Si": 0.29, "share_of_its_oxygens_on_Hf": 0.86}}, "Si_O_Si_bridges": 40, "oxygens_on_one_Si": 16, "O_O_bonds": 0}, "structure_from_the_learned_potentials": {"cell_angstrom": [10.5, 10.5, 29.0], "elements": "O O Si O O O O Si Si O O Si O O O Si O O Si Si Si O O Si O O O Si O O Si Si O O O O O Si Si O O O Si Si O O Si O O Si O O O O O O O O O Si O Si Si O O O O Si Si O O Si O Hf O Hf O Hf Hf O O Hf Hf O O O O Hf O O O O O O O Hf O Hf O Hf O Hf O O Hf O O Hf O O O Hf O Hf O O O O O Hf O O O Hf O O O O Hf Hf O Hf Hf Hf O O O Hf O O O O O Hf O La O Eu La Eu O La Eu La O O O O O Eu O O O O", "tags": "01110100010100111001001000001100110001001010111011101010000110101111011111221112112122221122211211111212211122222222111112111212122112122221122211111111111111111111", "positions_angstrom": [[2.293, 9.936, 7.0], [7.612, 0.818, 10.211], [2.629, 4.81, 12.323], [1.393, 5.825, 12.037], [10.026, 10.475, 7.205], [9.782, 7.157, 11.953], [7.614, 9.796, 5.896], [3.198, 8.731, 6.405], [0.568, 2.601, 8.473], [2.403, 0.321, 10.98], [9.346, 1.275, 5.108], [3.767, 2.95, 18.019], [1.461, 1.271, 8.48], [9.196, 4.045, 5.239], [4.116, 1.825, 12.191], [6.58, 5.792, 9.567], [5.503, 6.409, 10.58], [6.15, 9.936, 8.052], [1.002, 10.329, 7.899], [8.206, 4.16, 13.986], [3.392, 6.002, 7.281], [3.493, 7.612, 7.558], [8.934, 2.776, 13.475], [0.441, 7.893, 5.605], [5.853, 1.203, 6.09], [0.282, 7.858, 7.247], [1.754, 5.787, 7.348], [6.083, 5.442, 6.547], [6.864, 4.218, 9.747], [5.005, 0.274, 10.272], [0.398, 6.431, 8.057], [9.341, 2.633, 6.029], [8.026, 6.434, 10.136], [3.638, 2.385, 9.657], [2.081, 8.043, 5.333], [0.166, 2.857, 6.931], [4.703, 9.292, 5.924], [3.111, 3.898, 9.43], [6.062, 10.117, 6.435], [10.09, 9.16, 5.024], [3.313, 4.629, 10.862], [6.029, 2.026, 8.551], [3.126, 2.219, 13.44], [9.2, 10.286, 5.8], [0.899, 9.426, 9.238], [1.56, 3.775, 9.026], [1.097, 9.903, 10.756], [9.614, 5.577, 7.461], [8.062, 0.116, 12.744], [3.756, 1.207, 10.747], [9.816, 2.684, 9.507], [6.267, 6.156, 7.99], [2.08, 3.366, 12.874], [4.55, 5.86, 6.08], [10.202, 0.132, 11.237], [10.116, 6.56, 5.093], [7.469, 5.895, 5.774], [5.995, 3.833, 6.551], [8.076, 2.392, 7.008], [6.22, 0.57, 9.245], [1.411, 8.462, 11.52], [9.087, 5.544, 5.885], [8.566, 10.366, 11.24], [3.85, 4.76, 8.251], [8.325, 8.917, 10.6], [2.479, 0.866, 14.072], [3.628, 5.436, 13.411], [0.721, 6.998, 11.203], [6.465, 2.39, 7.033], [7.347, 4.596, 12.676], [0.526, 6.628, 9.646], [8.284, 7.475, 11.331], [6.327, 9.681, 20.347], [8.056, 0.262, 19.789], [4.611, 0.473, 21.967], [8.103, 1.735, 23.546], [7.302, 4.075, 15.397], [0.968, 5.622, 19.713], [4.788, 0.546, 19.824], [6.349, 2.886, 23.975], [4.885, 8.146, 13.433], [8.072, 5.817, 16.41], [9.849, 4.321, 22.443], [9.089, 1.601, 18.698], [4.61, 5.723, 21.961], [9.856, 0.444, 23.92], [1.099, 0.478, 21.962], [4.605, 6.982, 23.543], [2.535, 9.927, 16.359], [0.949, 4.759, 17.889], [9.858, 8.136, 23.973], [8.106, 8.451, 22.16], [4.608, 8.45, 22.154], [0.909, 9.712, 18.224], [9.904, 4.341, 20.296], [4.604, 1.735, 23.546], [6.516, 1.454, 19.214], [4.574, 5.575, 19.744], [7.095, 7.431, 15.617], [9.372, 0.931, 14.536], [7.143, 6.314, 18.204], [1.1, 1.736, 23.544], [8.678, 4.251, 17.866], [1.1, 3.202, 22.153], [1.102, 6.986, 23.54], [9.576, 6.794, 19.659], [4.996, 10.272, 15.222], [0.031, 2.915, 17.855], [6.359, 0.445, 23.917], [4.602, 3.197, 22.151], [2.852, 5.693, 23.905], [9.856, 9.573, 22.446], [8.098, 5.728, 21.962], [2.851, 4.316, 22.44], [8.1, 3.201, 22.155], [1.094, 5.726, 21.959], [1.465, 7.324, 18.757], [1.082, 2.173, 19.339], [4.419, 7.384, 19.097], [9.969, 8.288, 18.386], [2.784, 4.89, 20.318], [2.853, 8.133, 23.971], [2.86, 9.946, 20.217], [2.841, 8.717, 17.982], [6.346, 4.653, 20.275], [6.353, 5.693, 23.919], [8.212, 9.33, 18.327], [6.353, 8.135, 23.976], [3.651, 1.059, 15.901], [6.358, 9.568, 22.448], [8.111, 0.478, 21.964], [1.08, 0.358, 19.87], [8.195, 5.273, 19.663], [6.351, 4.32, 22.445], [10.238, 9.667, 14.425], [9.85, 2.887, 23.973], [2.853, 0.444, 23.913], [8.104, 6.983, 23.547], [2.852, 2.885, 23.971], [4.472, 10.012, 18.143], [9.88, 9.773, 20.336], [1.105, 8.453, 22.149], [9.849, 5.694, 23.915], [2.856, 9.569, 22.446], [1.455, 6.955, 14.801], [2.589, 5.413, 16.012], [9.983, 2.086, 16.104], [9.979, 7.528, 14.454], [6.116, 8.368, 17.655], [8.224, 3.156, 10.844], [7.746, 0.447, 15.46], [7.286, 2.182, 17.036], [5.603, 6.218, 12.668], [2.922, 8.791, 14.347], [4.924, 2.18, 17.128], [4.132, 4.557, 18.0], [3.937, 2.778, 14.703], [3.552, 7.47, 16.547], [9.604, 7.194, 16.72], [6.603, 9.287, 14.121], [2.447, 2.615, 17.099], [3.82, 2.273, 19.48], [9.16, 5.398, 14.576], [7.444, 7.581, 12.694]]}, "structure_after_r2SCAN": {"cell_angstrom": [10.5, 10.5, 29.0], "elements": "O O Si O O O O Si Si O O Si O O O Si O O Si Si Si O O Si O O O Si O O Si Si O O O O O Si Si O O O Si Si O O Si O O Si O O O O O O O O O Si O Si Si O O O O Si Si O O Si O Hf O Hf O Hf Hf O O Hf Hf O O O O Hf O O O O O O O Hf O Hf O Hf O Hf O O Hf O O Hf O O O Hf O Hf O O O O O Hf O O O Hf O O O O Hf Hf O Hf Hf Hf O O O Hf O O O O O Hf O La O Eu La Eu O La Eu La O O O O O Eu O O O O", "tags": "01110100010100111001001000001100110001001010111011101010000110101111011111221112112122221122211211111212211122222222111112111212122112122221122211111111111111111111", "positions_angstrom": [[2.293, 9.936, 7.0], [7.593, 0.746, 10.128], [2.484, 4.72, 12.251], [1.294, 5.757, 11.942], [10.026, 10.475, 7.205], [9.683, 7.08, 11.885], [7.614, 9.796, 5.896], [3.198, 8.731, 6.405], [0.568, 2.601, 8.473], [2.355, 0.298, 10.978], [9.346, 1.275, 5.108], [3.385, 2.658, 17.852], [1.461, 1.271, 8.48], [9.196, 4.045, 5.239], [4.036, 1.815, 12.195], [6.518, 5.745, 9.547], [5.468, 6.423, 10.535], [6.15, 9.936, 8.052], [1.002, 10.329, 7.899], [8.01, 3.977, 13.869], [3.392, 6.002, 7.281], [3.493, 7.612, 7.558], [8.709, 2.599, 13.32], [0.441, 7.893, 5.605], [5.853, 1.203, 6.09], [0.282, 7.858, 7.247], [1.754, 5.787, 7.348], [6.083, 5.442, 6.547], [6.718, 4.166, 9.693], [4.966, 0.276, 10.264], [0.398, 6.431, 8.057], [9.341, 2.633, 6.029], [8.0, 6.316, 10.08], [3.62, 2.372, 9.651], [2.081, 8.043, 5.333], [0.166, 2.857, 6.931], [4.703, 9.292, 5.924], [3.113, 3.892, 9.424], [6.062, 10.117, 6.435], [10.09, 9.16, 5.024], [3.326, 4.629, 10.862], [6.029, 2.026, 8.551], [2.875, 2.14, 13.323], [9.2, 10.286, 5.8], [0.897, 9.415, 9.227], [1.556, 3.779, 9.035], [1.048, 9.883, 10.753], [9.614, 5.577, 7.461], [7.892, 0.017, 12.617], [3.704, 1.19, 10.741], [9.814, 2.653, 9.48], [6.267, 6.156, 7.99], [1.864, 3.254, 12.632], [4.55, 5.86, 6.08], [10.126, 0.078, 11.206], [10.116, 6.56, 5.093], [7.469, 5.895, 5.774], [5.995, 3.833, 6.551], [8.076, 2.392, 7.008], [6.181, 0.561, 9.233], [1.321, 8.435, 11.532], [9.087, 5.544, 5.885], [8.501, 10.277, 11.158], [3.85, 4.76, 8.251], [8.278, 8.827, 10.508], [2.205, 0.758, 13.855], [3.401, 5.294, 13.434], [0.638, 6.976, 11.184], [6.465, 2.39, 7.033], [7.268, 4.523, 12.532], [0.493, 6.639, 9.626], [8.189, 7.392, 11.254], [5.947, 9.381, 20.091], [7.667, -0.031, 19.52], [4.225, 0.159, 21.694], [7.717, 1.42, 23.273], [6.962, 3.901, 15.168], [0.594, 5.362, 19.477], [4.412, 0.238, 19.581], [5.963, 2.572, 23.702], [4.653, 8.019, 13.234], [7.757, 5.575, 16.252], [9.463, 4.006, 22.171], [8.672, 1.338, 18.461], [4.224, 5.408, 21.689], [9.47, 0.13, 23.647], [0.714, 0.164, 21.69], [4.219, 6.668, 23.27], [2.169, 9.691, 16.136], [0.592, 4.487, 17.688], [9.473, 7.821, 23.7], [7.72, 8.136, 21.887], [4.222, 8.135, 21.882], [0.532, 9.436, 17.975], [9.53, 4.05, 20.027], [4.218, 1.42, 23.273], [6.122, 1.142, 18.984], [4.195, 5.286, 19.522], [6.752, 7.132, 15.394], [9.11, 0.779, 14.394], [6.795, 6.062, 18.015], [0.715, 1.421, 23.272], [8.296, 4.001, 17.664], [0.714, 2.888, 21.88], [0.716, 6.671, 23.267], [9.226, 6.517, 19.472], [4.648, 10.133, 15.041], [-0.359, 2.68, 17.72], [5.974, 0.13, 23.645], [4.217, 2.882, 21.878], [2.466, 5.379, 23.632], [9.47, 9.258, 22.174], [7.713, 5.414, 21.69], [2.466, 4.001, 22.168], [7.714, 2.887, 21.882], [0.708, 5.412, 21.687], [1.1, 7.059, 18.527], [0.674, 1.874, 19.17], [4.022, 7.081, 18.876], [9.595, 8.035, 18.224], [2.402, 4.608, 20.069], [2.467, 7.818, 23.698], [2.479, 9.625, 19.958], [2.463, 8.448, 17.751], [5.969, 4.358, 20.025], [5.968, 5.379, 23.646], [7.833, 9.053, 18.073], [5.967, 7.82, 23.704], [3.233, 0.842, 15.728], [5.973, 9.254, 22.176], [7.725, 0.163, 21.692], [0.712, 0.054, 19.622], [7.82, 5.019, 19.459], [5.966, 4.005, 22.173], [9.947, 9.527, 14.273], [9.465, 2.572, 23.7], [2.467, 0.129, 23.641], [7.719, 6.668, 23.274], [2.466, 2.57, 23.698], [4.083, 9.721, 17.911], [9.498, 9.473, 20.07], [0.719, 8.138, 21.876], [9.464, 5.38, 23.642], [2.47, 9.254, 22.173], [1.17, 6.775, 14.659], [2.306, 5.16, 15.803], [9.694, 1.931, 15.93], [9.646, 7.359, 14.345], [5.716, 8.066, 17.427], [8.157, 3.102, 10.797], [7.468, 0.33, 15.308], [6.898, 1.998, 16.845], [5.442, 6.059, 12.644], [2.668, 8.558, 14.151], [4.541, 1.887, 16.96], [3.77, 4.261, 17.797], [3.49, 2.735, 14.672], [3.304, 7.269, 16.331], [9.244, 6.961, 16.584], [6.35, 9.209, 13.957], [2.058, 2.286, 16.969], [3.439, 1.972, 19.308], [8.997, 5.114, 14.547], [7.348, 7.496, 12.613]]}, "run_times": ["melt and quench of 2 cells with the learned potential PET-MAD, 64 runs (164 atoms): 2,066 to 4,894 s each on 4 vCPUs (AMD EPYC, Intel Xeon).", "r²SCAN relaxation in VASP, 127 runs (164 atoms): 2,316 to 6,812 s each on 16 vCPUs (AMD EPYC, Intel Xeon).", "HSE06 single point in VASP, 4 runs (164 atoms): 1,960 to 2,099 s each on 16 vCPUs (AMD EPYC)."]}